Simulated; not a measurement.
{"formula": "In2AsP", "space_group": "R3m", "property": "point defect", "of": {"defect": "P on In's site", "site": ["In", "3a", 0, 0, 0]}, "method": {"name": "r²SCAN+rVV10 supercell at one k-point, searched from several starting structures in PBEsol, corrected for its size, and set against HSE06's band edges", "program": "VASP 6.6.1, with our DFT code for the band edges and the permittivity, and pydefect 0.10.1 for the correction", "known_error": "This sort of defect wasn't checked systematically, but donors' levels deeper than 0.1 eV were 0.4 eV from measured ones on average, and anion vacancies' 0.6 eV; formation energies were 0.5 eV off for Schottky and Frenkel pairs, nearly all in halides, and a like calculation of neutral oxygen vacancies was 0.8 eV off."}, "caution": "Some of these results are doubtful; see the notes after them.", "values": {"host_band_gap_eV": 0.83, "stable_charges": [2, 1, 0], "transition_levels": [{"charges": "+2/+1", "above_valence_band_eV": 0.73, "below_conduction_band_eV": 0.1}, {"charges": "+1/0", "above_valence_band_eV": 0.79, "below_conduction_band_eV": 0.04}], "formation_energy_with_fermi_level_at_valence_band_top_eV": {"+2": 0.51, "+1": 1.24, "0": 2.02, "-1": 3.52}, "formation_energy_with_fermi_level_in_mid_gap_eV": 1.34, "growth_for_these_energies": {"favours_the_defect": "most", "chemical_potentials_from_elements_at_0_K_eV": {"P": 0.0, "In": -0.7}, "in_equilibrium_with": ["the phases into which the crystal would decompose, in its place", "elemental P", "solid InAs from the Materials Project"]}, "opposite_growth": {"chemical_potentials_from_elements_at_0_K_eV": {"P": -0.7, "In": 0.0}, "in_equilibrium_with": ["the phases into which the crystal would decompose, in its place", "elemental In", "solid InAs from the Materials Project"], "adds_to_formation_energy_eV": 1.41}, "unpaired_electrons": {"+2": 0, "+1": 1, "0": 0}}, "structure": {"cell": {"a": 4.23, "c": 20.728}, "sites": [["In", "3a", 0, 0, 0], ["In", "3a", 0, 0, 0.4955], ["As", "3a", 0, 0, 0.6224], ["P", "3a", 0, 0, 0.1231]], "relaxed_in": "r²SCAN+rVV10", "starting_structure": "a calculated one from the Alexandria database"}, "ground_state": {"method": "r²SCAN+rVV10", "program": "our DFT code", "energy_above_hull_meV_per_atom": 6, "magnetic_order": "none"}, "notes_on_the_results": {"notes": ["Charges from +2 to −2 were calculated, in a supercell of 48 atoms whose images lie 11.2 Å apart. There, at one mean-value k-point, away from Γ, VASP relaxed 21 defect structures with PBEsol, and then, with r²SCAN+rVV10, the best at each charge that the defect held. A relaxation stops, often at its first step in the second functional, once it is predicted to gain under 4 meV more in the first or 8 meV in the second, and that gain is counted. One that runs out of steps may have up to 50 meV left. The size correction (after Kumagai and Oba) uses a static permittivity of 13.9 to 14.0 by axis. Across a direct gap of only 0.54 eV that permittivity may be too large, and so the correction too small. Of two sites it is on the one that is lowest at a charge of +2, by 0.50 eV in PBEsol. Its other charges were started only there, and on another site its levels may differ.", "Aligned by the mean electrostatic potential, HSE06's valence-band top lies 0.18 eV below r²SCAN+rVV10's, and its conduction-band bottom 0.14 eV above r²SCAN+rVV10's, whose gap is 0.51 eV with the supercell's settings. Unless it is said below, a deep level stays put while those edges move, so its depth changes by that edge's shift.", "At a charge of +2, it has 1 P at 2.23 Å and 3 As at 2.37 Å, where In had 1 P at 2.55 Å and 3 As at 2.61 Å. At a charge of +1, with one unpaired electron and 72% of the atoms' spin on two P and three As, it has 1 P at 2.34 Å and 3 As at 2.44 Å, where In had 1 P at 2.55 Å and 3 As at 2.61 Å. At a charge of 0, it has 1 P at 2.24 Å and 2 As at 2.37 Å, where In had 1 P at 2.55 Å and 3 As at 2.61 Å (of which 1 As is now 3.54 Å away), and lies 1.4 Å off the site.", "These energies put the crystal 6 meV per atom above its competing phases of other formulas, which is within the functional's error, so it is taken as level with them, which narrows the chemical potentials' range or fixes them.", "With the Fermi level at the valence-band top, the formation energy is 5.46 eV at a charge of −2. By these runs that charge is never stable, and in a larger cell the defect may not keep it.", "The charge +1 is stable by only 0.03 eV, which is within this method's error, so it may not be stable at all. Only the nearest neighbours are listed, so longer bonds may be left out.", "Another form of this crystal is 4 meV per atom lower, so this one may be unstable to a distortion that this supercell can't hold.", "The remaining notes are on the crystal's structure and ground state.", "At its size, the gap in r²SCAN+rVV10 is typically 20 to 40% too narrow, by our tests, and can be under half the real one."]}, "run_times": {"this_property": ["Our DFT code, r²SCAN single point, 2 runs (4 atoms): 6 s (108 k-points) and 7 s (392 k-points) on 4 vCPUs (AMD EPYC).", "Our DFT code, r²SCAN single point with band energies, 5 runs (4 atoms): from 6 s (242 k-points, bands at 19 k-points) to 13 s (242 k-points, bands at 150 k-points) on 4 vCPUs (AMD EPYC), summing to 38 s.", "Our DFT code, HSE06 single point with band energies (4 atoms, 196 k-points, bands at 2 k-points): 26 s on 16 vCPUs (AMD EPYC).", "Our DFT code, r²SCAN DFPT Γ-point phonons, permittivity and Born charges with their ground state (4 atoms, 392 k-points, further k-points of its own for the field's response): 47 s on 16 vCPUs (AMD EPYC).", "pydefect, finite-size charge corrections, 19 runs: 2 to 4 s each on 4 vCPUs (AMD EPYC), summing to 47 s.", "Its runs, timed or not, include those on the perfect crystal, and any on an element, but not those behind its hull of competing phases."]}}